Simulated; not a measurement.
{"formula": "BaSb2O6", "space_group": "P-31m", "property": "point defect", "of": {"defect": "F on O's site"}, "method": {"name": "HSE06 supercell at one k-point, with the atoms held where r²SCAN left them after a search in PBEsol, and corrected for its size", "program": "VASP 6.6.1, with our DFT code for the band gap and the permittivities, and pydefect 0.10.1 for the correction", "known_error": "Twenty donors' levels were 0.13 eV from measured ones on average, but the eight deeper than 0.1 eV were 0.3 off and the worst 1.2."}, "notes": ["Charges from +1 to −1 were calculated, in a supercell of 72 atoms whose images lie 10.6 Å apart. There, at one mean-value k-point, away from Γ, VASP relaxed ten defect structures with PBEsol, and then, with r²SCAN, the best at each charge that the defect held. A relaxation stops, often at its first step in the second functional, once it is predicted to gain under 4 meV more in the first or 8 meV in the second, and that gain is counted. One that runs out of steps may have up to 50 meV left. The size correction (after Kumagai and Oba) uses a static permittivity of 7.7 to 10.1 by axis.", "VASP then ran HSE06 on three of the defect's structures and on the perfect cell, with the atoms held. Those are the states that were stable in r²SCAN or might become so, and the hybrid hasn't tested any other charge. The valence-band top is the perfect cell's highest level, moved by r²SCAN's step from its k-point to the true top, and the gap of 4.8 eV is HSE06's by our DFT code. These values leave out spin–orbit coupling, which hardly changes the ground state's gap.", "Only the nearest neighbours are listed, so longer bonds may be left out.", "The remaining notes are on the crystal's structure and ground state.", "The gap in r²SCAN is typically 20 to 30% too narrow, by our tests."], "caution": "Some of these results are doubtful; see the notes after them.", "values": {"host_band_gap_eV": 4.83, "stable_charges": null, "transition_levels": [{"charges": "+1/-1", "above_valence_band_eV": null, "below_conduction_band_eV": null}]}, "structure": {"cell": {"a": 5.323, "c": 5.808}, "sites": [["Ba", "1a", 0, 0, 0], ["Sb", "2d", "1/3", "2/3", 0.5], ["O", "6k", 0.3851, 0, 0.6928]], "relaxed_in": "r²SCAN", "starting_structure": "a measured one from the Crystallography Open Database"}, "ground_state": {"method": "r²SCAN", "program": "our DFT code", "energy_above_hull_meV_per_atom": 0, "magnetic_order": "none"}, "notes_on_the_results": {"notes": ["As the Fermi level rises through the gap, the defect's charge seems to go from +1 to −1. (+1/−1) isn't settled: at a charge of 0, the study in r²SCAN, with self-interaction taken out, traps its electron, and the hybrid binds it less than that study does, and by under 0.6 eV if at all, on a structure from that study. Whatever that state's energy, the charges +1 and −1 cross 4.23 eV above the valence-band top and 0.60 eV below the conduction-band bottom, so the donor level is at least that deep. The charge of −1 may not be stable at all, since the state at a charge of 0 may lie lower.", "Counting from the valence-band top, the study from r²SCAN's energies, in the same gap, has (+1/0) at 3.52 eV; (0/−1) unsettled at 4.80 eV. That study's energy at a charge of 0 isn't plain r²SCAN's, whose self-interaction tends to spread a carrier. The trapped electron's energy is taken from its orbital, as calculated in the same structure without that carrier. Not all of that study's levels are settled.", "At a charge of +1, it has 2 Sb at 2.16 Å, 1 O at 2.50 Å and 1 Ba at 2.80 Å, where O had 2 Sb at 2.00 Å, 1 O at 2.55 Å and 1 Ba at 2.72 Å. At a charge of −1, it has 1 Sb at 2.00 Å and 1 Ba at 2.59 Å, where O had 2 Sb at 2.00 Å and 1 Ba at 2.72 Å (of which 1 Sb is now 2.76 Å away), and lies 0.9 Å off the site.", "With self-interaction taken out, the study in r²SCAN traps an electron 1.30 eV from the conduction-band bottom, at a charge of 0. Methods can differ by half an eV or more on such a carrier, even on one structure.", "These further numbers aren't settled. A state at a charge of 0 isn't counted, since a carrier is bound less than in r²SCAN with its self-interaction taken out. If it is counted, then by HSE06's own states, at +1, 0 and −1, the metastable (+1/0) lies 0.51 eV below the conduction-band bottom.", "HSE06 often makes so wide a gap too narrow, by a few tenths of an eV or, in the widest, by over 2 eV, so levels may lie further from one edge or both than is given, and one just inside the true gap may be missed.", "The remaining notes are on the crystal's structure and ground state.", "Learned potentials relaxed some other structures of this formula and put them higher, and DFT didn't calculate them, so one may still be lower."]}, "run_times": {"this_property": ["Our DFT code, r²SCAN single point (9 atoms, 81 k-points): 6 s on 4 vCPUs (AMD EPYC).", "Our DFT code, HSE06 single point with band energies (9 atoms, 4×4×4 k-mesh, bands at 2 k-points): 26 s on 16 vCPUs (AMD EPYC).", "Our DFT code, r²SCAN single point with band energies (9 atoms, 180 k-points, bands at 4 k-points): 10 s on 4 vCPUs (AMD EPYC).", "Our DFT code, r²SCAN DFPT Γ-point phonons, permittivity and Born charges with their ground state (9 atoms, 81 k-points, further k-points of its own for the field's response): 18 s on 16 vCPUs (AMD EPYC).", "pydefect, finite-size charge corrections, 14 runs: 2 to 4 s each on 4 vCPUs (AMD EPYC), summing to 43 s.", "Its runs, timed or not, include those on the perfect crystal, and the semilocal search for the defect's structures."]}}